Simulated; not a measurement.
{"formula": "YbI2", "space_group": "P-3m1", "property": "relaxed structure and formation energy", "method": {"name": "r²SCAN+rVV10", "program": "our DFT code", "known_error": "On layered crystals in our tests, it missed measured formation enthalpies by 0.08 eV per atom and volumes by 1.9% on average."}, "notes": ["The values with spin–orbit coupling rest on a further run, with no atom moved. All the others leave it out. In our tests on six compounds, our DFT code and VASP differed by 0.01 eV per atom on average in the coupling's effect on the formation energy.", "The hull is built from a list of measured and predicted phases of these elements, in the same method. Most of those were relaxed by a learned potential and then loosely by DFT, which in a few left the potential's cell as it was.", "The formation energy is relative to fcc Yb and solid I₂.", "r²SCAN binds trivalent Yb too weakly, by about 0.6 eV for each Yb atom beyond its usual error, and divalent YbCl₂ by 0.4, in our tests against measurement.", "Its two gaps alone don't show whether spin–orbit coupling has inverted the bands.", "With spin–orbit coupling a gap in r²SCAN+rVV10 is usually too narrow, unless the bands are inverted, so it needn't be nearer the real one than the gap without."], "values": {"formation_energy_eV_per_atom": -1.744, "energy_above_hull_meV_per_atom": 0, "cohesive_energy_eV_per_atom": 3.46, "band_gap_eV": 0.83, "gap_is_direct": false, "least_direct_gap_eV": 0.87, "density_g_per_cm3": 6.05, "volume_Å3_per_atom": 39.06, "magnetic_order": "none", "formation_energy_with_spin_orbit_eV_per_atom": -1.687, "band_gap_with_spin_orbit_eV": 0.33, "least_direct_gap_with_spin_orbit_eV": 0.36, "dimensions_of_bonding": 2, "is_polar": false, "nearest_neighbours_Å": {"Yb–I": 3.11}, "neighbours": {"Yb": "6 I at 3.11 Å [YbI₆ octahedron]", "I": "3 Yb at 3.11 Å"}, "lowest_mixture_of_other_formulas": [{"formula": "Yb2I5", "space_group": "P2_1/m", "share_of_atoms": 0.933, "formation_energy_eV_per_atom": -1.605, "structure_is_by_analogy": true}, {"formula": "Yb", "space_group": "Im-3m", "share_of_atoms": 0.067, "formation_energy_eV_per_atom": -0.03, "lies_below_the_elements_reference": true, "structure_is_from": "the Materials Project"}], "energy_above_that_mixture_meV_per_atom": -244}, "measured": ["Measured: density 5.8 g/cm³ (hexagonal)."], "structure": {"cell": {"a": 4.402, "c": 6.983}, "sites": [["Yb", "1a", 0, 0, 0], ["I", "2d", "1/3", "2/3", 0.256]], "relaxed_in": "r²SCAN+rVV10", "before_relaxation": {"source": "a calculated one from the Materials Project", "space_group": "P-3m1", "cell": {"a": 4.496, "c": 7.697}, "sites": [["Yb", "1a", 0, 0, 0], ["I", "2d", "1/3", "2/3", 0.2309]]}}, "notes_on_the_results": {"notes": ["DFT reaches this structure both by itself and after a learned potential has taken the relaxation's first steps. No distortion of lower symmetry was looked for, except any that an order of spins or orbitals brings, so the crystal may be unstable against one.", "Through its 6 I, Yb shares edges with 6 Yb.", "The strongest bonds, judged by their lengths, form layers, and the shortest contact between those is I–I at 4.25 Å.", "By learned potentials' estimate, a mixture with Yb₆I₁₃ (structure by analogy, space group P-1), which is not calculated here, lies about 96 meV per atom below the lowest calculated mixture of competing phases. Such an estimate is often off by about 15 meV per atom. The estimate rests on a structure that a learned potential relaxed, and DFT didn't.", "Another structure of this formula, one from Alexandria in space group R-3m, lies 1 meV per atom above the crystal, which counts as a tie, and has nearly the same volume.", "No moments survive from a start with parallel spins.", "The band gap is indirect, from Γ to M. The least direct gap lies at M. r²SCAN puts ytterbium's filled 4f states too high, so the real gap may be much wider than r²SCAN's."]}, "run_times": {"relaxation_and_ground_state": ["Our DFT code, r²SCAN+rVV10 single point, 4 runs (3 atoms): from 4 s (144 k-points) to 19 s (100 k-points, spin-polarised) on 4 vCPUs, summing to 49 s.", "Our DFT code, r²SCAN+rVV10 relaxation, 5 runs (3 atoms): from 12 s (450 k-points, 2 steps) to 55 s (100 k-points, 11 steps) on 4 vCPUs (AMD EPYC), summing to 2.2 min.", "Our DFT code, r²SCAN+rVV10 single point with band energies, 3 runs (3 atoms, 240 k-points): from 5 s (bands at 22 k-points) to 8 s (bands at 142 k-points) on 4 vCPUs (AMD EPYC), summing to 18 s.", "Our DFT code, r²SCAN+rVV10+SOC single point with band energies (3 atoms, 144 k-points, bands at 8 k-points): 18 s on 4 vCPUs (AMD EPYC).", "Our DFT code, r²SCAN+rVV10+SOC single point with band energies (3 atoms, 144 k-points, with a search for the band edges over many further k-points): 29 s on 16 vCPUs (AMD EPYC).", "Together these used 22 vCPU-minutes."]}}